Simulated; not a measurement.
{"title": "Selective deposition: H₂ [hydrogen] on what CoCp₂ [bis(cyclopentadienyl)cobalt] leaves on TiN(111), with a full layer of O in the places of the next N, and H on one O in three", "notation": "A star marks what is bound to the surface. Cp is cyclopentadienyl. Where an atom is called the face's, it may be the fragment's.", "series": [{"series": "Selective deposition: H₂ [hydrogen] on what CoCp₂ [bis(cyclopentadienyl)cobalt] leaves on each surface", "what_changes": "the surface"}, {"series": "Selective deposition: H₂ [hydrogen] on what each precursor leaves on TiN(111), with a full layer of O in the places of the next N, and H on one O in three", "what_changes": "the precursor"}, {"series": "Selective deposition: each co-reactant on what CoCp₂ [bis(cyclopentadienyl)cobalt] leaves on TiN(111), with a full layer of O in the places of the next N, and H on one O in three", "what_changes": "the co-reactant"}], "method": {"slab": "The slab was cut from the bulk crystal, with 7 atomic layers, of which 4 are Ti. The lowest 3 are held at the bulk's places. A held layer of O covers its back. It carries the product of the fastest first reaction that was found, O–H* + CoCp₂ → O–Co(C₅H₅)* + CpH. For this record DFT relaxed all but the 48 held atoms of the slab's 122 (CoTi₄₈C₅H₈N₃₆O₂₄), in a periodic cell of 10.35 by 10.35 Å at 120° (0.93 nm²) that is 27.5 Å high.", "dft": "Plane-wave PAW DFT in our DFT code, with a cutoff of 540 eV (around which the plane waves fade out), a 3×3 mesh of k-points shifted from Γ by 0.5 and 0.5 of a step, Gaussian smearing of 0.2 eV and a dipole correction. Each gas is one molecule in a box, at the same cutoff. Structures were converged on r²SCAN+rVV10's own forces, to 0.03 eV/Å unless a doubt says otherwise, by our optimiser, in which a learned potential only chooses the next point. Each energy is then a single point with a search for lower electronic states, magnetic ones included. The values in optB88-vdW, rev-vdW-DF2 and RPBE are such single points on r²SCAN+rVV10's structures, and not those methods' own minima or saddles. RPBE has no dispersion term, so can put a state that dispersion binds, as it does a large adsorbed molecule, far too high.", "search_for_poses": "The bound state is the lowest unreacted one that the searches for reactions met, so only places near the reacting sites were tried.", "search_for_reactions": "The sorts of reaction were chosen by rule, from the molecule's groups and the face's sites. Each was searched with the potential PET-MAD (PET-MAD-S 1.6, learned from r²SCAN without spin), with D3(BJ) added, from many docked starts at a few sites of each kind, by climbing from half-made bonds and by driving them. DFT followed the likeliest paths of the likeliest sorts, going by their tops and by how firmly their products are held. A product is its own path's, and a lower one may lie at another site. A saddle has a negative curvature in DFT, and was followed down on both sides. No barrier was searched for between the gas, the bound state and a path's own start. A lower path, or another reaction altogether, may exist.", "warnings": "The optimiser's points go through the program's interface for dynamics, which can warn of a trajectory's energy whenever the search jumps to an unrelated structure. A real change of electronic state at a given structure shows against its single point, and is then listed as a doubt.", "states": "All of these are r²SCAN+rVV10's, unless a key names another method. An atom's number is its place in the cell, and a bonded neighbour is any atom within about 1.3 times the sum of the covalent radii, which at a saddle can be a mere contact. Energies count from the surface before the step, with any arriving gas far away. An imaginary wavenumber is from DFT's curvature along a direction that the optimiser's model gave, so its size is a lower limit. Atoms' moments are Hirshfeld's. Where a molecule has no bound empty level, its LUMO is a state of its box. The dipole is the whole cell's, and is positive where its positive end is on top. Lists of vibrations hold the other atoms still, and so can give a smaller imaginary one. Positions are those of the molecule and the atoms that hold it, with the vacuum along +z."}, "known_errors": ["This method's transition states missed our check against measurements: r²SCAN+rVV10 put 18 of 19, mostly of small molecules on silicon and metals, lower against the gas than experiments do, and was off by 0.38 eV on average (76% of their mean size, or 3.7 decades in a rate at 250 °C), and rev-vdW-DF2 by 0.30 eV (59%). A second check judged r²SCAN+rVV10's mean errors by pass marks that we fixed beforehand. Its measurements are mostly of small molecules, and its desorptions mostly of weakly bound ones, near 200 K. The 55 free-energy barriers to desorption from metals were 22% off, mostly too high, which passes, but is no better than guessing one value for all (rev-vdW-DF2 was 30% off, mostly too low, and misses). Without Au and Ag r²SCAN+rVV10's error is 32%, which would miss. The 31 on bare oxides and graphite were 18% off, which passes (rev-vdW-DF2 was 29% off, and misses). The 20 prefactors of desorption were 1.5 decades off, mostly too high, which only just passes, but is no better than guessing one value for all. The 16 free-energy barriers to a first reaction on metals were 26% off, mostly too low, which misses (rev-vdW-DF2 was 26% off, mostly too low, and misses). The 14 free-energy barriers to a layer's decomposition on metals were 51% off, mostly too high, which misses, and is no better than guessing one value for all (rev-vdW-DF2 was 50% off, and misses). The worst was four times too high, in a perfect layer that left its fragments no free site, and 3 more layers gave no value. The 10 chances that a precursor reacts at a collision were 4.2 decades off, too high in 8, which misses, and is no better than guessing one value for all (rev-vdW-DF2 was 4.0 decades off, too high in 8, and misses). About half of those references are our estimates from the dose that saturates a face, whereas the calculation is for its best site. The 12 chances that H₂ or CH₄ reacts at a collision with a metal were 1.6 decades off, too high in 12, which passes (rev-vdW-DF2 was 1.0 decades off, too high in 10, and passes). The 43 full layers' densities were 27% off, which misses. On metals the outcome was right for 42 of 43 molecules that react on heating, and 18 of 27 that leave whole, which misses. Another 5 of its slowest cases hadn't ended. No rate was checked for a precursor of Mo, Ru or Hf, on a native oxide, or for any precursor on a layer.", "In r²SCAN+rVV10, 39 bound states moved by 0.02 eV on average (1% of the binding), and by 0.2 eV at most. The tops of 34 fastest reactions moved by 0.11 eV (11% of the barrier): four were lower by 0.1 to 0.5 eV, and three were higher, the worst by 0.8 and 1.2 eV. Once a slower reaction's top fell by 0.5 eV, which made it the fastest. Both searches share their potentials and their rules for sites, so they can miss the same path.", "Four cases with cobalt's spin, three of them on its oxide, were repeated in VASP as r²SCAN+rVV10 single points. Of their 14 energies, 12 agree within 0.03 eV (by 1% of their mean size, on average). The other two are 0.4 and 1.1 eV higher in VASP (32% and 24%), which kept another spin in the first, and probably another electronic state in the second. Two repeats on the metal didn't finish.", "Outside the rates, energies are electronic ones, extrapolated to no smearing, with no zero-point, thermal or entropy terms and no spin–orbit coupling. They hold for this slab and coverage, and the slab's size wasn't varied for this case.", "The face is one ideal slab, without steps, defects or impurities other than any that its description names, and it carries one such molecule in each cell.", "These are calculated steps on ideal slabs, and no forecast of whether or where a film grows, even where the methods agree. A rule that we built on such steps called 22 of 50 published cases of selective deposition rightly (44%), where always saying “no selectivity” gets 25.", "Our oxidised TiN ends in a closed, ordered layer, in which each O is bonded to three Ti, with no terminal OH or open Ti. In r²SCAN+rVV10 at 250 °C, eight inhibitors reacted 3 to 26 decades more slowly on it than on our amorphous TiO₂, so a real, disordered oxide on TiN may be far more reactive."], "doubts": ["The full, ordered layer is an idealised ending.", "Some of these results are doubtful; see the notes after them."], "binding": {"reference": "The binding counts from another form of the surface, 0.14 eV above the prepared one in r²SCAN+rVV10, which was met in this search, so that the surface's own rearrangement isn't taken for binding. “The surface alone” below is that form, whose levels and dipole can differ from the prepared one's.", "value": {"quantity": "adsorption energy, which is negative where it binds. With its sign turned it's the barrier to desorption, if none lies in the way of adsorption", "eV": {"r²SCAN+rVV10": -0.1, "optB88-vdW": -0.14, "rev-vdW-DF2": -0.12, "RPBE": -0.01}, "agreement": "The slab's 3 methods with dispersion agree on the sign, and span 0.04 eV, about a value near zero."}, "held_by": "no bond or hydrogen bond, going by distances", "shortest_distances_Å": {"its H to the face's O": 2.54}, "states": {"the surface alone": {"bonded_neighbours_Å": {"O94": "Ti75 1.96, Ti83 1.96, Ti80 1.98", "H96": "O95 0.96"}, "bader_charges_e": {"O94": -1.22, "H96": 0.61}, "moments_muB": {"cell": 1.05, "O94": 0.0, "H96": 0.0}, "work_function_eV": 3.49, "dipole_e_Å": 1.25}, "the free molecule": {"bonded_neighbours_Å": {"H123": "H124 0.74", "H124": "H123 0.74"}, "bader_charges_e": {"H123": 0.0, "H124": 0.0}, "homo_lumo_gap_eV": {"r²SCAN+rVV10": 10.91}}, "the bound molecule": {"bonded_neighbours_Å": {"O94": "Ti83 1.96, Ti75 1.96, Ti80 1.98", "H96": "O95 0.96", "H123": "H124 0.75", "H124": "H123 0.75"}, "bader_charges_e": {"O94": -1.23, "H96": 0.61, "H123": -0.04, "H124": 0.04, "sum over the atoms from the gas": 0.0}, "moments_muB": {"cell": 1.06, "O94": 0.0, "H96": 0.0, "H123": 0.0, "H124": 0.0}, "work_function_eV": 3.53, "dipole_e_Å": 1.23}}, "vibrations": {"method": "r²SCAN+rVV10, harmonic, with imaginary wavenumbers written as negative", "moving_atoms": "H2", "zero_point_energy_less_the_reactants_eV": 0.06, "wavenumbers_per_cm": [4341, 430, 265, 189, 104, 52]}, "positions_Å": "Ti75 3.37 11.93 14.25; Ti80 0.90 10.39 14.24; Ti83 3.44 8.94 14.34; O94 2.59 10.45 15.27; O95 0.00 11.95 15.39; H96 0.04 11.91 16.35; H123 1.16 10.88 18.19; H124 1.53 10.66 17.57"}, "reactions": [{"sort": "transfer of its hydrogen to the fragment's C₅H₅", "equation": "Co(C₅H₅)* + H₂ → CoH* + CpH", "reacting_bonds": {"where_the_path's_search_began": "at the grafted Co, with the molecule's hydrogen going straight to the C₅H₅", "bonds_to_form": ["H124–C114", "Co112–H123"], "bonds_to_break": ["H123–H124"], "bonds_free_to_break_or_stay": ["Co112–C113", "Co112–C114", "Co112–C115", "Co112–C116", "Co112–C117"]}, "outcome": "Two saddles were found on the path. The product has a lower form, which a learned potential found and DFT relaxed, and the way to it wasn't calculated.", "doubts": ["Some of these results are doubtful; see the notes after them."], "reference": "Its energies count from another form of the surface, 0.14 eV above the prepared one in r²SCAN+rVV10.", "values": [{"quantity": "barrier, from the bound molecule to the highest saddle", "eV": {"r²SCAN+rVV10": 0.69, "optB88-vdW": 0.6, "rev-vdW-DF2": 0.52, "RPBE": 0.69}, "agreement": "The slab's 3 methods with dispersion span 0.17 eV, or 25% of r²SCAN+rVV10's value."}, {"quantity": "energy of the highest saddle, from the reactants apart", "eV": {"r²SCAN+rVV10": 0.6, "optB88-vdW": 0.47, "rev-vdW-DF2": 0.4, "RPBE": 0.68}, "agreement": "The slab's 3 methods with dispersion agree on the sign, and span 0.20 eV, or 33% of r²SCAN+rVV10's value. RPBE, without dispersion, has the same sign as r²SCAN+rVV10."}, {"quantity": "largest rise to a saddle on the path itself, between the two states that give it in r²SCAN+rVV10", "definition": "The energy of saddle 2 less that of intermediate 1. It's the path's largest rise from a minimum to a later saddle.", "eV": {"r²SCAN+rVV10": 0.82, "optB88-vdW": 0.73, "rev-vdW-DF2": 0.7, "RPBE": 0.64}, "agreement": "The slab's 3 methods with dispersion span 0.12 eV, or 15% of r²SCAN+rVV10's value."}, {"quantity": "reaction energy with all the products on the surface, from the reactants apart", "eV": {"r²SCAN+rVV10": 0.36, "optB88-vdW": 0.14, "rev-vdW-DF2": 0.12, "RPBE": 0.3}, "agreement": "The slab's 3 methods with dispersion agree on the sign, and span 0.24 eV, or 67% of r²SCAN+rVV10's value. RPBE, without dispersion, has the same sign as r²SCAN+rVV10."}, {"quantity": "reaction energy with the by-product in the gas, from the reactants apart", "eV": {"r²SCAN+rVV10": 1.64, "optB88-vdW": 2.01, "rev-vdW-DF2": 2.04, "RPBE": 1.19}, "agreement": "The slab's 3 methods with dispersion agree on the sign, and span 0.40 eV, or 24% of r²SCAN+rVV10's value. RPBE, without dispersion, has the same sign as r²SCAN+rVV10."}, {"quantity": "the same, with the product in its settled form", "eV": {"r²SCAN+rVV10": 1.39, "optB88-vdW": 1.81, "rev-vdW-DF2": 1.82, "RPBE": 1.01}, "agreement": "The slab's 3 methods with dispersion agree on the sign, and span 0.43 eV, or 31% of r²SCAN+rVV10's value. RPBE, without dispersion, has the same sign as r²SCAN+rVV10."}, {"quantity": "desorption energy of the by-product, which includes the surface's relaxation afterwards, with no barrier searched for", "eV": {"r²SCAN+rVV10": 1.28, "optB88-vdW": 1.86, "rev-vdW-DF2": 1.92, "RPBE": 0.89}, "agreement": "The slab's 3 methods with dispersion agree on the sign, and span 0.64 eV, or 50% of r²SCAN+rVV10's value. RPBE, without dispersion, has the same sign as r²SCAN+rVV10."}], "notes": ["The path was built on another form of the surface, to which the potential relaxed it. In DFT that lies 0.14 eV above the prepared one, whose place it takes as the reference."], "states": [{"state": "the path's start", "is": "a minimum", "energy_eV": -0.07, "lengths_Å": {"H124–C114": 2.78, "Co112–H123": 1.53, "H123–H124": 0.92, "Co112–C113": 2.1, "Co112–C114": 2.08, "Co112–C115": 2.03, "Co112–C116": 2.08, "Co112–C117": 2.09}, "bonded_neighbours_Å": {"Co112": "H123 1.53, H124 1.53, O90 1.90, C115 2.03, C114 2.08, C116 2.08, C117 2.09, C113 2.10", "C113": "H118 1.08, C114 1.41, C117 1.43, Co112 2.10", "C114": "H119 1.08, C113 1.41, C115 1.43, Co112 2.08", "C115": "H120 1.08, C116 1.43, C114 1.43, Co112 2.03", "C116": "H121 1.08, C117 1.41, C115 1.43, Co112 2.08", "C117": "H122 1.08, C116 1.41, C113 1.43, Co112 2.09", "H123": "H124 0.92, Co112 1.53", "H124": "H123 0.92, Co112 1.53"}, "bader_charges_e": {"Co112": 0.78, "C113": -0.1, "C114": -0.11, "C115": -0.13, "C116": -0.11, "C117": -0.11, "H123": -0.04, "H124": -0.05, "sum over the atoms from the gas": -0.09}, "moments_muB": {"cell": 0.65, "Co112": 0.6, "C113": 0.01, "C114": 0.0, "C115": 0.01, "C116": 0.02, "C117": 0.0, "H123": 0.0, "H124": 0.0}, "work_function_eV": 3.38, "dipole_e_Å": 1.3, "other_bonds_since_the_reactants": "Co112–H124 formed, and O92–Co112 parted"}, {"state": "saddle 1", "is": "a saddle", "energy_eV": -0.06, "lengths_Å": {"H124–C114": 2.72, "Co112–H123": 1.48, "H123–H124": 1.11, "Co112–C113": 2.11, "Co112–C114": 2.07, "Co112–C115": 2.01, "Co112–C116": 2.07, "Co112–C117": 2.1}, "angles_deg": {"H123–H124–C114": 102, "Co112–C114–H124": 33, "H124–H123–Co112": 68, "C113–Co112–H123": 161, "C114–Co112–H123": 124, "C115–Co112–H123": 94, "C116–Co112–H123": 100, "C117–Co112–H123": 136}, "imaginary_wavenumber_per_cm": 549, "bonded_neighbours_Å": {"Co112": "H123 1.48, H124 1.48, O90 1.93, C115 2.01, C114 2.07, C116 2.07, C117 2.10, C113 2.11", "C113": "H118 1.08, C114 1.41, C117 1.43, Co112 2.11", "C114": "H119 1.08, C113 1.41, C115 1.43, Co112 2.07", "C115": "H120 1.08, C116 1.43, C114 1.43, Co112 2.01", "C116": "H121 1.08, C117 1.41, C115 1.43, Co112 2.07", "C117": "H122 1.08, C116 1.41, C113 1.43, Co112 2.10", "H123": "Co112 1.48", "H124": "Co112 1.48"}, "bader_charges_e": {"Co112": 0.73, "C113": -0.1, "C114": -0.1, "C115": -0.13, "C116": -0.1, "C117": -0.11, "H123": -0.1, "H124": -0.1}, "moments_muB": {"cell": 0.34, "Co112": 0.32, "C113": 0.01, "C114": 0.0, "C115": 0.0, "C116": 0.01, "C117": 0.0, "H123": 0.0, "H124": 0.0}, "work_function_eV": 3.74, "dipole_e_Å": 1.12, "other_bonds_since_the_reactants": "O92–Co112 parted"}, {"state": "intermediate 1", "is": "a minimum", "energy_eV": -0.22, "lengths_Å": {"H124–C114": 2.51, "Co112–H123": 1.48, "H123–H124": 1.83, "Co112–C113": 2.11, "Co112–C114": 2.05, "Co112–C115": 2.0, "Co112–C116": 2.06, "Co112–C117": 2.11}, "bonded_neighbours_Å": {"Co112": "H123 1.48, H124 1.48, O90 1.96, C115 2.00, C114 2.05, C116 2.06, C113 2.11, C117 2.11", "C113": "H118 1.08, C114 1.41, C117 1.43, Co112 2.11", "C114": "H119 1.08, C113 1.41, C115 1.43, Co112 2.05", "C115": "H120 1.08, C114 1.43, C116 1.43, Co112 2.00", "C116": "H121 1.08, C117 1.41, C115 1.43, Co112 2.06", "C117": "H122 1.08, C116 1.41, C113 1.43, Co112 2.11", "H123": "Co112 1.48", "H124": "Co112 1.48"}, "bader_charges_e": {"Co112": 0.77, "C113": -0.1, "C114": -0.09, "C115": -0.12, "C116": -0.09, "C117": -0.11, "H123": -0.24, "H124": -0.24}, "work_function_eV": 4.11, "dipole_e_Å": 0.93, "other_bonds_since_the_reactants": "Co112–H124 formed, and O92–Co112 parted"}, {"state": "saddle 2", "is": "a saddle", "energy_eV": 0.6, "lengths_Å": {"H124–C114": 1.27, "Co112–H123": 1.49, "H123–H124": 2.39, "Co112–C113": 2.12, "Co112–C114": 2.05, "Co112–C115": 2.0, "Co112–C116": 2.04, "Co112–C117": 2.11}, "angles_deg": {"H123–H124–C114": 108, "Co112–C114–H124": 55, "H124–H123–Co112": 44, "C113–Co112–H123": 158, "C114–Co112–H123": 118, "C115–Co112–H123": 91, "C116–Co112–H123": 104, "C117–Co112–H123": 142}, "imaginary_wavenumber_per_cm": 242, "bonded_neighbours_Å": {"Co112": "H123 1.49, H124 1.69, O90 1.91, C115 2.00, C116 2.04, C114 2.05, C117 2.11, C113 2.12", "C113": "H118 1.08, C117 1.40, C114 1.47, Co112 2.12", "C114": "H119 1.09, H124 1.27, C113 1.47, C115 1.48, Co112 2.05", "C115": "H120 1.08, C116 1.41, C114 1.48, Co112 2.00", "C116": "H121 1.08, C115 1.41, C117 1.43, Co112 2.04", "C117": "H122 1.08, C113 1.40, C116 1.43, Co112 2.11", "H123": "Co112 1.49", "H124": "C114 1.27, Co112 1.69"}, "bader_charges_e": {"Co112": 0.77, "C113": -0.1, "C114": -0.06, "C115": -0.12, "C116": -0.09, "C117": -0.07, "H123": -0.28, "H124": -0.04}, "moments_muB": {"cell": 0.45, "Co112": 0.48, "C113": -0.02, "C114": 0.01, "C115": -0.01, "C116": -0.01, "C117": 0.0, "H123": -0.02, "H124": 0.0}, "work_function_eV": 3.25, "dipole_e_Å": 1.37, "other_bonds_since_the_reactants": "O92–Co112 parted"}, {"state": "the path's end", "is": "a minimum", "energy_eV": 0.36, "lengths_Å": {"H124–C114": 1.1, "Co112–H123": 1.52, "H123–H124": 3.48, "Co112–C113": 2.13, "Co112–C114": 2.45, "Co112–C115": 1.98, "Co112–C116": 1.95, "Co112–C117": 2.03}, "bonded_neighbours_Å": {"Co112": "H123 1.52, O90 1.91, C116 1.95, C115 1.98, C117 2.03, C113 2.13", "C113": "H118 1.08, C117 1.39, C114 1.51, Co112 2.13", "C114": "H124 1.10, H119 1.11, C115 1.51, C113 1.51", "C115": "H120 1.08, C116 1.42, C114 1.51, Co112 1.98", "C116": "H121 1.08, C115 1.42, C117 1.44, Co112 1.95", "C117": "H122 1.08, C113 1.39, C116 1.44, Co112 2.03", "H123": "Co112 1.52", "H124": "C114 1.10"}, "bader_charges_e": {"Co112": 0.77, "C113": -0.12, "C114": 0.05, "C115": -0.11, "C116": -0.11, "C117": -0.09, "H123": -0.34, "H124": -0.01}, "moments_muB": {"cell": 0.28, "Co112": 0.36, "C113": -0.02, "C114": 0.0, "C115": -0.02, "C116": -0.01, "C117": 0.0, "H123": -0.01, "H124": 0.0}, "work_function_eV": 3.64, "dipole_e_Å": 1.17, "other_bonds_since_the_reactants": "O92–Co112 parted"}, {"state": "the surface after the step", "is": "a minimum", "lengths_Å": {"Co112–H123": 1.55}, "bonded_neighbours_Å": {"Co112": "H123 1.55, O91 1.98, O90 1.98", "H123": "Co112 1.55"}, "bader_charges_e": {"Co112": 0.96, "H123": -0.39}, "moments_muB": {"cell": 2.53, "Co112": 2.53, "H123": 0.04}, "work_function_eV": 4.42, "cell's_moment_by_method_muB": {"r²SCAN+rVV10": 2.5, "rev-vdW-DF2": 2.4, "optB88-vdW": 2.4, "RPBE": 2.5}, "dipole_e_Å": 0.77, "other_bonds_since_the_reactants": "O91–Co112 formed, and O92–Co112 parted"}, {"state": "the leaving gas", "is": "a molecule of C₅H₆", "lengths_Å": {"H124–C114": 1.1}, "bonded_neighbours_Å": {"C113": "H118 1.08, C117 1.35, C114 1.50", "C114": "H124 1.10, H119 1.10, C113 1.50, C115 1.50", "C115": "H120 1.08, C116 1.35, C114 1.50", "C116": "H121 1.08, C115 1.35, C117 1.46", "C117": "H122 1.08, C113 1.35, C116 1.46", "H124": "C114 1.10"}, "bader_charges_e": {"C113": -0.05, "C114": 0.02, "C115": -0.05, "C116": -0.04, "C117": -0.04, "H124": 0.03}, "homo_lumo_gap_eV": {"r²SCAN+rVV10": 4.15}}, {"state": "the settled product", "bonded_neighbours_Å": {"Co112": "H123 1.54, O93 2.06, O94 2.07, O91 2.07", "H123": "Co112 1.54"}, "bader_charges_e": {"Co112": 1.04, "H123": -0.37}, "moments_muB": {"cell": 2.73, "Co112": 2.62, "H123": 0.07}, "work_function_eV": 4.46, "dipole_e_Å": 0.75}], "vibrations_at_its_top": {"method": "r²SCAN+rVV10, harmonic, with imaginary wavenumbers written as negative", "moving_atoms": "C5H7Co", "zero_point_energy_less_the_reactants_eV": 0.15, "wavenumbers_per_cm": [3240, 3233, 3227, 3217, 3090, 1951, 1765, 1465, 1442, 1405, 1353, 1300, 1249, 1106, 1078, 1068, 1002, 987, 972, 937, 891, 877, 833, 824, 820, 793, 701, 577, 558, 449, 387, 319, 181, 141, 119, 63, 54, 37, -249]}, "positions_Å": {"saddle 2": "Co112 -0.16 6.25 17.24; C113 1.83 6.31 17.98; C114 0.94 5.44 18.77; C115 -0.14 6.35 19.23; C116 0.09 7.64 18.70; C117 1.30 7.60 17.94; H118 2.69 5.97 17.44; H119 1.31 4.61 19.37; H120 -0.98 6.05 19.83; H121 -0.54 8.50 18.85; H122 1.72 8.42 17.38; H123 -1.62 6.00 17.23; H124 0.32 4.77 17.89", "the surface after the step": "O90 0.00 6.02 15.34; O91 0.00 8.92 15.34; Co112 -0.11 7.47 16.68; H123 -0.81 7.49 18.07"}, "notes_on_the_results": {"doubts": ["Its rate has the by-product leave before the product takes its settled form. If the two go together, the reaction may last more readily than its rate says, by up to 2.4 decades in r²SCAN+rVV10 at 250 °C."]}}, {"sort": "scission of its H–H bond across the fragment's bond to the face", "equation": "Co(C₅H₅)* + H₂ → CoH(C₅H₅)* + H*, with that H on an atom that held the fragment", "reacting_bonds": {"where_the_path's_search_began": "with its hydrogen going to an O atom bonded to one Co and three Ti", "bonds_to_form": ["H124–O92", "Co112–H123"], "bonds_to_break": ["H123–H124"], "bonds_free_to_break_or_stay": ["Co112–O92"]}, "outcome": "Two saddles were found on the path.", "reference": "Its energies count from another form of the surface, 0.14 eV above the prepared one in r²SCAN+rVV10.", "values": [{"quantity": "barrier, from the bound molecule to the highest saddle", "eV": {"r²SCAN+rVV10": 0.41, "optB88-vdW": 0.55, "rev-vdW-DF2": 0.58, "RPBE": 0.54}, "agreement": "The slab's 3 methods with dispersion span 0.17 eV, or 41% of r²SCAN+rVV10's value."}, {"quantity": "energy of the highest saddle, from the reactants apart", "eV": {"r²SCAN+rVV10": 0.31, "optB88-vdW": 0.41, "rev-vdW-DF2": 0.46, "RPBE": 0.52}, "agreement": "The slab's 3 methods with dispersion agree on the sign, and span 0.15 eV, or 48% of r²SCAN+rVV10's value. RPBE, without dispersion, has the same sign as r²SCAN+rVV10."}, {"quantity": "reaction energy with all the products on the surface, from the reactants apart", "eV": {"r²SCAN+rVV10": 0.15, "optB88-vdW": 0.21, "rev-vdW-DF2": 0.16, "RPBE": 0.36}, "agreement": "The slab's 3 methods with dispersion agree on the sign, and span 0.06 eV, or 40% of r²SCAN+rVV10's value. RPBE, without dispersion, has the same sign as r²SCAN+rVV10."}], "notes": ["The path was built on another form of the surface, to which the potential relaxed it. In DFT that lies 0.14 eV above the prepared one, whose place it takes as the reference."], "states": [{"state": "saddle 2", "is": "a saddle", "energy_eV": 0.31, "lengths_Å": {"H124–O92": 1.29, "Co112–H123": 1.57, "H123–H124": 0.99, "Co112–O92": 3.08}, "angles_deg": {"H123–H124–O92": 163, "Co112–O92–H124": 25, "H124–H123–Co112": 100, "O92–Co112–H123": 45}, "imaginary_wavenumber_per_cm": 896, "bonded_neighbours_Å": {"O92": "Ti82 2.04, Ti81 2.05, Ti78 2.06", "Co112": "H123 1.57, O90 1.91, C115 2.06, C114 2.06, C117 2.08, C113 2.10, C116 2.10", "H123": "H124 0.99, Co112 1.57", "H124": "H123 0.99"}, "bader_charges_e": {"O92": -1.26, "Co112": 0.85, "H123": -0.32, "H124": 0.4, "sum over the atoms from the gas": 0.07}, "moments_muB": {"cell": 1.05, "O92": 0.0, "Co112": 0.94, "H123": 0.0, "H124": 0.0}, "work_function_eV": 3.56, "dipole_e_Å": 1.21}, {"state": "the path's end", "is": "a minimum", "energy_eV": 0.15, "lengths_Å": {"H124–O92": 0.99, "Co112–H123": 1.52, "H123–H124": 1.71, "Co112–O92": 3.26}, "bonded_neighbours_Å": {"O92": "H124 0.99, Ti82 2.10, Ti81 2.10, Ti78 2.12", "Co112": "H123 1.52, O90 1.91, C115 2.03, C114 2.06, C116 2.11, C113 2.11, C117 2.12", "H123": "Co112 1.52", "H124": "O92 0.99"}, "bader_charges_e": {"O92": -1.33, "Co112": 0.79, "H123": -0.38, "H124": 0.6, "sum over the atoms from the gas": 0.22}, "moments_muB": {"cell": 1.03, "O92": 0.0, "Co112": 0.95, "H123": -0.01, "H124": 0.0}, "work_function_eV": 3.96, "dipole_e_Å": 1.01}]}], "rates": {"about": "Rates are by transition-state theory, from each named method's energies on r²SCAN+rVV10's structures, with a value for each temperature. The spread is the range of the methods' logarithms. rev-vdW-DF2 and optB88-vdW are close kin, so their agreement shows little. Gases are ideal, with their translation, rigid rotation, symmetry number and spin. Calculated vibrations are r²SCAN+rVV10's harmonic ones, of the whole molecule and of the surface's light atoms that it engages. A small imaginary one counts as real, and any under 50 cm⁻¹ is raised to that. Estimated vibrations come from a rule of ours, which turns a gas's rigid motions into soft vibrations and is fitted to calculated ones, so their prefactors are only typical ones. On 919 calculated states, most of them outside that fit, it misses the free energy's thermal part by 12% on average (about 13-fold in a rate at 280 °C), and by far more with bulky ligands, so it's shifted to match a like calculated state where there is one. Where H₂ meets a precursor's fragment, the estimate for a top or an added product is instead the median of the like calculated ones, which misses those by 7% on average. Every site is taken to cover 0.2 nm², to match the calculated one, to ignore its neighbours and to trap each molecule that strikes it while it's empty. Desorption follows from that by detailed balance. “At once” marks a constant over kT/h, about 10¹³ s⁻¹, where this theory fails and no spread is given. A reaction's rate is how fast an unreacted site is converted for good, if that were its only reaction. A product can fall back until its by-product leaves, or until a further step uses it up, which is assumed to take a second. Only the time that a site spends unreacted is counted, so a rate can exceed that step's. The rate includes the wait for a molecule, so it can't exceed the collisions, and methods that all reach that limit may still differ on the barrier. Tunnelling, other conformers and a weakly bound molecule's free gliding are left out, so the spread isn't the whole error. These are single steps on an ideal face, and not rates of growth.", "celsius": [150, 250, 350, 450], "gas_pressure_Pa": 10, "log10_collisions_with_a_site_per_second": [5.3, 5.2, 5.2, 5.1], "the_whole_molecule": {"vibrations": "calculated", "entropy_of_adsorption_J_per_mol_K_at_250_C_and_1_bar": -71, "desorption": {"log10_prefactor_per_second_at_250_C": 12.7, "arrhenius_activation_energy_eV_at_250_C": {"r²SCAN+rVV10": 0.0, "rev-vdW-DF2": 0.02, "optB88-vdW": 0.04}, "log10_rate_constant_per_second": {"r²SCAN+rVV10": [12.6, 12.7, 12.7, 12.6], "rev-vdW-DF2": [12.4, 12.5, 12.5, 12.5], "optB88-vdW": [12.2, 12.3, 12.3, 12.4], "spread": [0.4, 0.4, 0.4, 0.2]}}, "log10_share_of_sites_taken_if_it_did_not_react": {"r²SCAN+rVV10": [-7.4, -7.5, -7.5, -7.5], "rev-vdW-DF2": [-7.1, -7.3, -7.3, -7.4], "optB88-vdW": [-6.9, -7.1, -7.2, -7.2], "spread": [0.5, 0.4, 0.3, 0.3]}}, "reactions": [{"equation": "Co(C₅H₅)* + H₂ → CoH* + CpH", "vibrations": "calculated", "over_its_transition_state_from_the_bound_molecule": {"log10_prefactor_per_second_at_250_C": 9.7, "arrhenius_activation_energy_eV_at_250_C": {"r²SCAN+rVV10": 0.68, "rev-vdW-DF2": 0.51, "optB88-vdW": 0.59}, "log10_rate_constant_per_second": {"r²SCAN+rVV10": [1.6, 3.1, 4.2, 4.9], "rev-vdW-DF2": [3.6, 4.8, 5.6, 6.1], "optB88-vdW": [2.6, 4.0, 4.9, 5.5], "spread": [2.0, 1.7, 1.4, 1.2]}}, "log10_reverse_rate_constant_per_second": {"r²SCAN+rVV10": [11.2, 11.6, 11.9, 12.1], "rev-vdW-DF2": [10.6, 11.1, 11.5, 11.7], "optB88-vdW": [10.2, 10.8, 11.2, 11.5], "spread": [1.0, 0.8, 0.7, 0.6]}, "desorption_of_its_by_product": {"log10_prefactor_per_second_at_250_C": 18.2, "arrhenius_activation_energy_eV_at_250_C": {"r²SCAN+rVV10": 1.15, "rev-vdW-DF2": 1.79, "optB88-vdW": 1.74}, "log10_rate_constant_per_second": {"r²SCAN+rVV10": [4.4, 7.1, 8.9, 10.1], "rev-vdW-DF2": [-3.2, 0.9, 3.7, 5.7], "optB88-vdW": [-2.5, 1.5, 4.1, 6.1], "spread": [7.6, 6.2, 5.2, 4.4]}}, "log10_chance_that_a_colliding_molecule_reacts_before_it_leaves": {"r²SCAN+rVV10": [-17.9, -14.1, -11.5, -9.7], "rev-vdW-DF2": [-19.4, -17.8, -14.7, -12.4], "optB88-vdW": [-19.7, -17.6, -14.5, -12.2], "spread": [1.8, 3.7, 3.2, 2.7]}, "log10_rate_per_site_per_second_if_it_were_the_only_reaction": {"r²SCAN+rVV10": [-12.6, -8.9, -6.3, -4.5], "rev-vdW-DF2": [-14.1, -12.6, -9.5, -7.3], "optB88-vdW": [-14.5, -12.4, -9.3, -7.1], "spread": [1.9, 3.7, 3.2, 2.8]}}, {"equation": "Co(C₅H₅)* + H₂ → CoH(C₅H₅)* + H*, with that H on an atom that held the fragment", "note": "By r²SCAN+rVV10 at 150 °C its product mostly falls back, so its rate rests on the assumed further step, and would be higher if that is quicker.", "vibrations": "calculated and estimated", "over_its_transition_state_from_the_bound_molecule": {"log10_prefactor_per_second_at_250_C": 10.3, "log10_rate_constant_per_second": {"r²SCAN+rVV10": [5.7, 6.6, 7.2, 7.6], "rev-vdW-DF2": [3.6, 4.9, 5.8, 6.4], "optB88-vdW": [4.1, 5.2, 6.1, 6.6], "spread": [2.1, 1.7, 1.4, 1.2]}}, "log10_rate_per_site_per_second_if_it_were_the_only_reaction": {"r²SCAN+rVV10": [-14.0, -13.4, -12.9, -12.6], "rev-vdW-DF2": [-14.2, -13.5, -13.1, -12.7], "optB88-vdW": [-14.8, -14.0, -13.4, -13.0], "spread": [0.8, 0.6, 0.5, 0.4]}}]}, "notes_on_the_results": {"doubts": ["The fragment is taken as given, and may form too slowly, or last too briefly, to matter."]}, "run_times": ["r²SCAN+rVV10 relaxation in our DFT code, with the learned potential PET-MAD choosing the steps, 11 runs (113 to 124 atoms): 549 to 4,113 s each on 32 vCPUs (AMD EPYC, Intel Xeon).", "r²SCAN+rVV10 single point in our DFT code, with a search for lower electronic states, 22 runs (113 to 124 atoms): 228 to 2,437 s each on 32 vCPUs (AMD EPYC, Intel Xeon).", "r²SCAN+rVV10 relaxation of a molecule in our DFT code, with the learned potential PET-MAD choosing the steps, 2 runs (2 to 11 atoms): 13 to 21 s each on 8 vCPUs (AMD EPYC).", "r²SCAN+rVV10 single point of a molecule in our DFT code, with a search for lower electronic states, 2 runs (2 to 11 atoms): 18 to 36 s each on 8 vCPUs (AMD EPYC).", "search for the step's paths with the learned potential PET-MAD and D3(BJ), 2 runs (124 atoms): 2,738 to 2,848 s each on 16 vCPUs (AMD EPYC, Intel Xeon).", "r²SCAN+rVV10 search for saddles and their ends in our DFT code, with the learned potential PET-MAD choosing the steps, 2 runs (124 atoms): 9,395 to 24,163 s each on 32 vCPUs (AMD EPYC, Intel Xeon).", "anneals by molecular dynamics, and relaxations with a learned potential, and not DFT, 2 runs (113 to 124 atoms): 16 to 61 s each on one shared H100.", "rev-vdW-DF2 single point of a molecule in our DFT code, with a search for lower electronic states, 2 runs (2 to 11 atoms): 10 to 37 s each on 8 vCPUs (AMD EPYC).", "optB88-vdW single point of a molecule in our DFT code, with a search for lower electronic states, 2 runs (2 to 11 atoms): 10 to 36 s each on 8 vCPUs (AMD EPYC).", "RPBE single point of a molecule in our DFT code, with a search for lower electronic states, 2 runs (2 to 11 atoms): 6 to 21 s each on 8 vCPUs (AMD EPYC).", "rev-vdW-DF2 single point in our DFT code, with a search for lower electronic states, 3 runs (113 to 122 atoms): 204 to 616 s each on 32 vCPUs (AMD EPYC, Intel Xeon).", "optB88-vdW single point in our DFT code, with a search for lower electronic states, 3 runs (113 to 122 atoms): 144 to 211 s each on 32 vCPUs (AMD EPYC, Intel Xeon).", "RPBE single point in our DFT code, with a search for lower electronic states, 3 runs (113 to 122 atoms): 153 to 192 s each on 32 vCPUs (AMD EPYC).", "rev-vdW-DF2 single points on 4 structures in our DFT code, with a search for lower electronic states (124 atoms): 952 s on 32 vCPUs (AMD EPYC).", "optB88-vdW single points on 4 structures in our DFT code, with a search for lower electronic states (124 atoms): 661 s on 32 vCPUs (AMD EPYC).", "RPBE single points on 4 structures in our DFT code, with a search for lower electronic states (124 atoms): 1,143 s on 32 vCPUs (Intel Xeon).", "rev-vdW-DF2 single points on 6 structures in our DFT code, with a search for lower electronic states (124 atoms): 1,352 s on 32 vCPUs (AMD EPYC).", "optB88-vdW single points on 6 structures in our DFT code, with a search for lower electronic states (124 atoms): 1,431 s on 32 vCPUs (AMD EPYC).", "RPBE single points on 6 structures in our DFT code, with a search for lower electronic states (124 atoms): 1,662 s on 32 vCPUs (AMD EPYC).", "r²SCAN+rVV10 force constants by finite differences in our DFT code, 6 runs (113 to 124 atoms): 653 to 4,760 s each on 32 vCPUs (AMD EPYC, Intel Xeon).", "r²SCAN+rVV10 force constants by finite differences in our DFT code, 2 runs (2 to 11 atoms): 25 to 242 s each on 8 vCPUs (AMD EPYC)."]}